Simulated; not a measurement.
{"formula": "Sc2MnPdC", "space_group": "P4/mmm", "property": "magnetocrystalline anisotropy and orbital moments", "method": {"name": "r²SCAN with spin–orbit coupling, in the projected form, by second variation, summed by tetrahedra", "program": "dft", "known_error": "On 20 ferromagnetic metals in our tests, given their measured structures and orders, it had the measured easy direction for 16 and the anisotropy constant within a factor of two for 10, but another order can reverse its sign. r²SCAN has no unique form for spins that can tilt. On 60 random magnets with small cells, in the DFT code but with smearing, older PAW data and coarser k-meshes, the spin–orbit part in its multicollinear form, which we trust less, differed from the projected form's by a median of 21%, and had the other sign for 6. In the projected form, second variation came within 10% of self-consistent runs for 56 of the 58 of those that had both."}, "notes": ["The anisotropy is for 0 K, and includes the dipolar energy. We haven't tested the orbital moments against measurements.", "The remaining notes are on the crystal's structure and ground state.", "r²SCAN can give a metal moments that are too large, or that the real one lacks, and can choose the wrong order."], "values": {"anisotropy_constant_MJ_per_m3": -0.34, "anisotropy_energy_meV_per_magnetic_atom": -0.17, "easy_plane_at_right_angles_to": "c", "direction_is_clear_of_the_k_point_error": true, "orbital_moments_μB": {"spins along c": {"Mn": 0.006}, "spins along b": {"Mn": -0.001}}}, "structure": {"cell": {"a": 4.508, "c": 3.848}, "sites": [["Sc", "2e", 0, 0.5, 0.5], ["Mn", "1a", 0, 0, 0], ["Pd", "1c", 0.5, 0.5, 0], ["C", "1b", 0, 0, 0.5]], "relaxed_in": "r²SCAN", "starting_structure": "a calculated one from the Alexandria database"}, "ground_state": {"method": "r²SCAN", "program": "dft", "energy_above_hull_meV_per_atom": 0, "magnetic_order": "antiferromagnetic"}, "notes_on_the_results": {"notes": ["In the calculated order, spins are opposed in all of the Mn–Mn pairs at 3.85 Å and in half at 4.51 Å. The real crystal's pattern can be another.", "Spin–orbit coupling is added to the collinear state by second variation. In r²SCAN the spin moments within atomic spheres are Mn ±2.87 μB.", "The spins lie in the plane at right angles to c. Along c they cost 0.166 meV per magnetic atom more, so K = −0.341 MJ/m³, to within about 0.024 from the k-points and how they are summed. The order has less symmetry than the crystal, and this is for the domain whose spins are reversed by the shortest step along b and kept by that along a.", "In meV per magnetic atom, the energy along b less that along c is made of −0.158 from spin–orbit coupling in second variation with smearing, +0.003 from removing the smearing and −0.012 from the dipolar fields between the atoms (without a sample's shape). Half the change in each element's spin–orbit energy is Sc +0.023, Mn −0.158, Pd −0.022, C +0.001. That splits what two elements cause together equally between them, and would add up to the first part if second order were exact.", "Orbital moments are means over a site's atoms, projected on orthogonalised (Löwdin) atomic orbitals, in second variation, and positive where parallel to the atom's spin.", "The dipolar part is summed over the spin density of the run without spin–orbit coupling. It leaves out each atom's field on itself, taking an atom to be all the points that lie nearest to it. With touching spheres as the atoms, it would be −0.048 meV per magnetic atom, in place of −0.012.", "In its projected form, r²SCAN sees the spin density only along the direction that is being tested, so a tilt of the spins away from that direction has no exchange field.", "The finest k-mesh has 2,000 points. The directions' energies are summed on it by tetrahedra, which have no smearing but converge more slowly with the k-mesh. The density, the spin and orbital moments and the elements' shares have a Gaussian smearing of 0.1 eV. The PAW data and the cutoff, of 528 eV, are the defaults of the DFT code."]}, "run_times": {"this_property": ["r²SCAN single point (10 atoms, 250 k-points, spin-polarised): 56 s on 4 vCPUs (Intel Xeon).", "NumPy and SciPy, dipolar sum over the spin density: 8 s on 4 vCPUs (Intel Xeon).", "r²SCAN single point with force-theorem magnetic anisotropy, continued from the converged state (10 atoms, 250 k-points, 2,000-point k-mesh for the non-self-consistent bands, spin-polarised): 6.1 min on 4 vCPUs (Intel Xeon).", "Together these used 29 vCPU-minutes."]}}